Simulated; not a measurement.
{"material": "amorphous Y₀.₉Ga₀.₁O₁.₅ on 4H-SiC", "family": "amorphous insulators on GaN and silicon carbide", "design": {"channel": "4H-SiC", "host": "Y", "guest": "Ga", "share": 0.1, "nitrogen": 0}, "what": "one periodic stack of amorphous Y₀.₉Ga₀.₁O₁.₅ and 4H-SiC(0001), with two interfaces", "formula": "Ga4Y34C120H24O69Si120", "method": "Quenched from the melt with the learned potential PET-MAD, and partly relaxed in r²SCAN with the channel's inner planes held. The barriers use this stack's line-up, HSE06 edges for the channel, and dielectric-dependent PBE0 edges for the vibrating glass. The channel is two mirrored halves, whose backs are capped with hydrogen and face each other across a gap.", "check_against_measurements": {"summary": "Barriers for holes were compared with 18 photoemission values from three groups, mostly of simple oxides on GaN. A change of insulator within one group's values was 0.63 eV off, against 1.03 eV for predicting no change, but among the metal oxides alone it was hardly better than predicting no change. Barriers for electrons failed the same check (1.6 eV off, no better than no change), and oxynitrides, the interface's own dipole and the other properties are unchecked.", "properties": {"barrier for holes": {"bar": "missed, with an error in a change of 0.63 eV, where 0.5 was allowed and predicting no change gives 1.03", "least_change_taken_as_resolved": "0.65 eV"}}, "failed": {"barrier for electrons": "an error in a change of 1.63 eV, against a bar of 0.50 and 1.60 for predicting no change"}}, "known_limit": "Against 12 measured cases on GaN and SiC, ten of this method's conduction edges were within about 0.8 eV, as often high as low. MgO's was about 3 eV too low, and that of an oxide of Al and Ti 1.5 eV too high. So a change in the barrier for electrons between insulators was no better than predicting none.", "caveats": ["By our own rule, a cell is partly crystallised if its cations' strongest Bragg peak is over half a perfect crystal's. Glassy ones have 0.15 to 0.4 of it, and some lie between.", "The hybrid's gaps of these glasses can miss those of real films by about 2 eV either way. Silica's is 9.9 eV against a measured 8.9 (Afanas'ev and Stesmans, 2000), and MgO's barriers on GaN are 2.3 eV for holes and 0.1 for electrons, against a measured 1.2 and 2.8 (Supardan and colleagues, 2019)."], "quench_ps": 13.8, "partly_crystallised": false, "strongest_bragg_peak_of_the_cations": 0.31, "barriers_ev": {"electrons": -0.533, "holes": 3.08}, "r2scan_gap_at_one_k_point_ev": 0.465, "largest_force_left_ev_angstrom": 0.053, "structure_from_learned_potential": {"lattice_angstrom": [[9.228, 5.328, 0.0], [-9.228, 5.328, 0.0], [0.0, 0.0, 48.219]], "sites_fractional": [["Si", 0.9995, 0.503, 0.5675], ["Si", 0.1695, 0.8345, 0.5691], ["Si", 0.9996, 0.0028, 0.5693], ["Si", 0.1651, 0.3348, 0.5675], ["Si", 0.3298, 0.6655, 0.5677], ["Si", 0.3355, 0.1722, 0.5692], ["Si", 0.4954, 0.4998, 0.5676], ["Si", 0.67, 0.8342, 0.5666], ["Si", 0.5037, 0.0024, 0.5692], ["Si", 0.6702, 0.3365, 0.5682], ["Si", 0.8284, 0.663, 0.5708], ["Si", 0.8309, 0.1647, 0.5675], ["C", 0.1664, 0.6686, 0.5546], ["C", 0.3363, 0.0038, 0.5565], ["C", 0.1673, 0.1683, 0.5557], ["C", 0.3303, 0.5, 0.5544], ["C", 0.4998, 0.8339, 0.5558], ["C", 0.501, 0.3353, 0.5554], ["C", 0.6653, 0.6651, 0.5554], ["C", 0.8351, 0.0013, 0.5544], ["C", 0.6664, 0.1672, 0.5551], ["C", 0.8341, 0.5029, 0.5552], ["C", 0.9986, 0.8329, 0.5574], ["C", 0.9981, 0.3334, 0.5554], ["Si", 0.1664, 0.6672, 0.5159], ["Si", 0.3341, 0.0009, 0.5167], ["Si", 0.1669, 0.1668, 0.5163], ["Si", 0.3327, 0.4999, 0.5157], ["Si", 0.4997, 0.8336, 0.5162], ["Si", 0.5, 0.3334, 0.5163], ["Si", 0.6668, 0.6661, 0.5162], ["Si", 0.834, 0.0003, 0.5158], ["Si", 0.6662, 0.1665, 0.5161], ["Si", 0.8335, 0.5011, 0.5162], ["Si", 0.9993, 0.8328, 0.5171], ["Si", 0.9995, 0.3332, 0.516], ["C", 0.1667, 0.5, 0.5032], ["C", 0.3333, 0.8333, 0.5032], ["C", 0.1667, 1.0, 0.5032], ["C", 0.3333, 0.3333, 0.5032], ["C", 0.5, 0.6667, 0.5032], ["C", 0.5, 0.1667, 0.5032], ["C", 0.6667, 0.5, 0.5032], ["C", 0.8333, 0.8333, 0.5032], ["C", 0.6667, 1.0, 0.5032], ["C", 0.8333, 0.3333, 0.5032], ["C", 0.0, 0.6667, 0.5032], ["C", 0.0, 0.1667, 0.5032], ["Si", 0.1667, 0.5, 0.4639], ["Si", 0.3333, 0.8333, 0.4639], ["Si", 0.1667, 1.0, 0.4639], ["Si", 0.3333, 0.3333, 0.4639], ["Si", 0.5, 0.6667, 0.4639], ["Si", 0.5, 0.1667, 0.4639], ["Si", 0.6667, 0.5, 0.4639], ["Si", 0.8333, 0.8333, 0.4639], ["Si", 0.6667, 1.0, 0.4639], ["Si", 0.8333, 0.3333, 0.4639], ["Si", 0.0, 0.6667, 0.4639], ["Si", 0.0, 0.1667, 0.4639], ["C", 0.1667, 0.6667, 0.4508], ["C", 0.3333, 0.0, 0.4508], ["C", 0.1667, 0.1667, 0.4508], ["C", 0.3333, 0.5, 0.4508], ["C", 0.5, 0.8333, 0.4508], ["C", 0.5, 0.3333, 0.4508], ["C", 0.6667, 0.6667, 0.4508], ["C", 0.8333, 0.0, 0.4508], ["C", 0.6667, 0.1667, 0.4508], ["C", 0.8333, 0.5, 0.4508], ["C", 0.0, 0.8333, 0.4508], ["C", 0.0, 0.3333, 0.4508], ["Si", 0.1667, 0.6667, 0.4117], ["Si", 0.3333, 0.0, 0.4117], ["Si", 0.1667, 0.1667, 0.4117], ["Si", 0.3333, 0.5, 0.4117], ["Si", 0.5, 0.8333, 0.4117], ["Si", 0.5, 0.3333, 0.4117], ["Si", 0.6667, 0.6667, 0.4117], ["Si", 0.8333, 0.0, 0.4117], ["Si", 0.6667, 0.1667, 0.4117], ["Si", 0.8333, 0.5, 0.4117], ["Si", 0.0, 0.8333, 0.4117], ["Si", 0.0, 0.3333, 0.4117], ["C", 1.0, 0.5, 0.3987], ["C", 0.1667, 0.8333, 0.3987], ["C", 0.0, 0.0, 0.3987], ["C", 0.1667, 0.3333, 0.3987], ["C", 0.3333, 0.6667, 0.3987], ["C", 0.3333, 0.1667, 0.3987], ["C", 0.5, 0.5, 0.3987], ["C", 0.6667, 0.8333, 0.3987], ["C", 0.5, 1.0, 0.3987], ["C", 0.6667, 0.3333, 0.3987], ["C", 0.8333, 0.6667, 0.3987], ["C", 0.8333, 0.1667, 0.3987], ["Si", 1.0, 0.5, 0.3595], ["Si", 0.1667, 0.8333, 0.3595], ["Si", 0.0, 0.0, 0.3595], ["Si", 0.1667, 0.3333, 0.3595], ["Si", 0.3333, 0.6667, 0.3595], ["Si", 0.3333, 0.1667, 0.3595], ["Si", 0.5, 0.5, 0.3595], ["Si", 0.6667, 0.8333, 0.3595], ["Si", 0.5, 1.0, 0.3595], ["Si", 0.6667, 0.3333, 0.3595], ["Si", 0.8333, 0.6667, 0.3595], ["Si", 0.8333, 0.1667, 0.3595], ["C", 0.1667, 0.6667, 0.3464], ["C", 0.3333, 0.0, 0.3464], ["C", 0.1667, 0.1667, 0.3464], ["C", 0.3333, 0.5, 0.3464], ["C", 0.5, 0.8333, 0.3464], ["C", 0.5, 0.3333, 0.3464], ["C", 0.6667, 0.6667, 0.3464], ["C", 0.8333, 0.0, 0.3464], ["C", 0.6667, 0.1667, 0.3464], ["C", 0.8333, 0.5, 0.3464], ["C", 0.0, 0.8333, 0.3464], ["C", 0.0, 0.3333, 0.3464], ["H", 0.1667, 0.6667, 0.3242], ["H", 0.3333, 0.0, 0.3242], ["H", 0.1667, 0.1667, 0.3242], ["H", 0.3333, 0.5, 0.3242], ["H", 0.5, 0.8333, 0.3242], ["H", 0.5, 0.3333, 0.3242], ["H", 0.6667, 0.6667, 0.3242], ["H", 0.8333, 0.0, 0.3242], ["H", 0.6667, 0.1667, 0.3242], ["H", 0.8333, 0.5, 0.3242], ["H", 0.0, 0.8333, 0.3242], ["H", 0.0, 0.3333, 0.3242], ["Si", 0.0022, 0.5004, 0.9998], ["Si", 0.1708, 0.8349, 0.9992], ["Si", 0.9979, 0.9959, 0.9984], ["Si", 0.1673, 0.3325, 0.0003], ["Si", 0.3363, 0.6702, 0.001], ["Si", 0.3302, 0.1667, 0.9994], ["Si", 0.4987, 0.4998, 0.998], ["Si", 0.6657, 0.8332, 0.997], ["Si", 0.5028, 0.0026, 0.0012], ["Si", 0.67, 0.3358, 0.0009], ["Si", 0.835, 0.6659, 0.9996], ["Si", 0.8333, 0.1675, 0.9978], ["C", 0.1677, 0.6672, 0.0131], ["C", 0.3345, 0.0024, 0.0129], ["C", 0.1644, 0.1644, 0.0128], ["C", 0.3342, 0.5007, 0.0128], ["C", 0.5027, 0.8354, 0.0133], ["C", 0.4993, 0.3334, 0.0123], ["C", 0.6669, 0.6667, 0.0115], ["C", 0.8325, 0.9996, 0.0112], ["C", 0.6694, 0.1688, 0.0133], ["C", 0.8364, 0.5013, 0.0133], ["C", 0.0013, 0.8325, 0.0125], ["C", 0.0002, 0.3329, 0.0126], ["Si", 0.1666, 0.6667, 0.0521], ["Si", 0.3333, 0.0005, 0.052], ["Si", 0.166, 0.1659, 0.0519], ["Si", 0.3338, 0.5001, 0.052], ["Si", 0.501, 0.8337, 0.0521], ["Si", 0.4996, 0.3334, 0.0517], ["Si", 0.6666, 0.667, 0.0513], ["Si", 0.8329, 0.9998, 0.0511], ["Si", 0.6676, 0.167, 0.0522], ["Si", 0.8341, 0.5005, 0.0523], ["Si", 0.0001, 0.8333, 0.0517], ["Si", 0.9997, 0.3329, 0.0518], ["C", 0.1667, 0.5, 0.0652], ["C", 0.3333, 0.8333, 0.0652], ["C", 0.1667, 1.0, 0.0652], ["C", 0.3333, 0.3333, 0.0652], ["C", 0.5, 0.6667, 0.0652], ["C", 0.5, 0.1667, 0.0652], ["C", 0.6667, 0.5, 0.0652], ["C", 0.8333, 0.8333, 0.0652], ["C", 0.6667, 1.0, 0.0652], ["C", 0.8333, 0.3333, 0.0652], ["C", 0.0, 0.6667, 0.0652], ["C", 0.0, 0.1667, 0.0652], ["Si", 0.1667, 0.5, 0.1044], ["Si", 0.3333, 0.8333, 0.1044], ["Si", 0.1667, 1.0, 0.1044], ["Si", 0.3333, 0.3333, 0.1044], ["Si", 0.5, 0.6667, 0.1044], ["Si", 0.5, 0.1667, 0.1044], ["Si", 0.6667, 0.5, 0.1044], ["Si", 0.8333, 0.8333, 0.1044], ["Si", 0.6667, 1.0, 0.1044], ["Si", 0.8333, 0.3333, 0.1044], ["Si", 0.0, 0.6667, 0.1044], ["Si", 0.0, 0.1667, 0.1044], ["C", 0.1667, 0.6667, 0.1175], ["C", 0.3333, 0.0, 0.1175], ["C", 0.1667, 0.1667, 0.1175], ["C", 0.3333, 0.5, 0.1175], ["C", 0.5, 0.8333, 0.1175], ["C", 0.5, 0.3333, 0.1175], ["C", 0.6667, 0.6667, 0.1175], ["C", 0.8333, 0.0, 0.1175], ["C", 0.6667, 0.1667, 0.1175], ["C", 0.8333, 0.5, 0.1175], ["C", 0.0, 0.8333, 0.1175], ["C", 0.0, 0.3333, 0.1175], ["Si", 0.1667, 0.6667, 0.1567], ["Si", 0.3333, 0.0, 0.1567], ["Si", 0.1667, 0.1667, 0.1567], ["Si", 0.3333, 0.5, 0.1567], ["Si", 0.5, 0.8333, 0.1567], ["Si", 0.5, 0.3333, 0.1567], ["Si", 0.6667, 0.6667, 0.1567], ["Si", 0.8333, 0.0, 0.1567], ["Si", 0.6667, 0.1667, 0.1567], ["Si", 0.8333, 0.5, 0.1567], ["Si", 0.0, 0.8333, 0.1567], ["Si", 0.0, 0.3333, 0.1567], ["C", 1.0, 0.5, 0.1696], ["C", 0.1667, 0.8333, 0.1696], ["C", 0.0, 0.0, 0.1696], ["C", 0.1667, 0.3333, 0.1696], ["C", 0.3333, 0.6667, 0.1696], ["C", 0.3333, 0.1667, 0.1696], ["C", 0.5, 0.5, 0.1696], ["C", 0.6667, 0.8333, 0.1696], ["C", 0.5, 1.0, 0.1696], ["C", 0.6667, 0.3333, 0.1696], ["C", 0.8333, 0.6667, 0.1696], ["C", 0.8333, 0.1667, 0.1696], ["Si", 1.0, 0.5, 0.2089], ["Si", 0.1667, 0.8333, 0.2089], ["Si", 0.0, 0.0, 0.2089], ["Si", 0.1667, 0.3333, 0.2089], ["Si", 0.3333, 0.6667, 0.2089], ["Si", 0.3333, 0.1667, 0.2089], ["Si", 0.5, 0.5, 0.2089], ["Si", 0.6667, 0.8333, 0.2089], ["Si", 0.5, 1.0, 0.2089], ["Si", 0.6667, 0.3333, 0.2089], ["Si", 0.8333, 0.6667, 0.2089], ["Si", 0.8333, 0.1667, 0.2089], ["C", 0.1667, 0.6667, 0.2219], ["C", 0.3333, 0.0, 0.2219], ["C", 0.1667, 0.1667, 0.2219], ["C", 0.3333, 0.5, 0.2219], ["C", 0.5, 0.8333, 0.2219], ["C", 0.5, 0.3333, 0.2219], ["C", 0.6667, 0.6667, 0.2219], ["C", 0.8333, 0.0, 0.2219], ["C", 0.6667, 0.1667, 0.2219], ["C", 0.8333, 0.5, 0.2219], ["C", 0.0, 0.8333, 0.2219], ["C", 0.0, 0.3333, 0.2219], ["H", 0.1667, 0.6667, 0.2441], ["H", 0.3333, 0.0, 0.2441], ["H", 0.1667, 0.1667, 0.2441], ["H", 0.3333, 0.5, 0.2441], ["H", 0.5, 0.8333, 0.2441], ["H", 0.5, 0.3333, 0.2441], ["H", 0.6667, 0.6667, 0.2441], ["H", 0.8333, 0.0, 0.2441], ["H", 0.6667, 0.1667, 0.2441], ["H", 0.8333, 0.5, 0.2441], ["H", 0.0, 0.8333, 0.2441], ["H", 0.0, 0.3333, 0.2441], ["O", 0.45, 0.0016, 0.9114], ["Y", 0.3499, 0.8149, 0.6355], ["O", 0.2863, 0.4918, 0.6473], ["Y", 0.4977, 0.1701, 0.9415], ["O", 0.3647, 0.4574, 0.706], ["O", 0.4693, 0.2664, 0.7733], ["O", 0.8145, 0.3002, 0.7359], ["Y", 0.3621, 0.977, 0.6963], ["O", 0.5191, 0.0039, 0.6043], ["Y", 0.417, 0.4183, 0.7488], ["O", 0.6801, 0.3383, 0.6015], ["O", 0.8737, 1.0, 0.7757], ["O", 0.0047, 0.5085, 0.6013], ["O", 0.9593, 0.7806, 0.7429], ["Y", 0.1455, 0.9756, 0.6315], ["O", 0.3426, 0.6659, 0.9082], ["O", 0.8359, 0.9471, 0.7163], ["O", 0.0557, 0.2978, 0.914], ["Y", 0.92, 0.5532, 0.7363], ["Y", 0.8137, 0.254, 0.6841], ["O", 0.4946, 0.4948, 0.9642], ["O", 0.1721, 0.0161, 0.795], ["O", 0.1826, 0.5054, 0.8575], ["Y", 0.5315, 0.2293, 0.6334], ["O", 0.7774, 0.0673, 0.656], ["O", 0.9595, 0.0675, 0.8596], ["Ga", 0.1915, 0.6379, 0.8845], ["O", 0.1633, 0.3424, 0.6023], ["O", 0.5489, 0.7842, 0.7378], ["Y", 0.1405, 0.1558, 0.9374], ["O", 0.8075, 0.6463, 0.6047], ["O", 0.6024, 0.0732, 0.7027], ["O", 0.9683, 0.7924, 0.6512], ["O", 0.0346, 0.2716, 0.6985], ["O", 0.5531, 0.8194, 0.6449], ["O", 0.3567, 0.9563, 0.7447], ["Y", 0.6107, 0.8636, 0.692], ["Y", 0.9227, 0.808, 0.6935], ["Y", 0.3348, 0.727, 0.7548], ["O", 0.1871, 0.8417, 0.6027], ["O", 0.5067, 0.009, 0.9672], ["Y", 0.5676, 0.1843, 0.7423], ["O", 0.6695, 0.3436, 0.9157], ["Ga", 0.1508, 0.508, 0.6243], ["O", 0.3588, 0.5412, 0.7771], ["O", 0.2798, 0.2196, 0.895], ["O", 0.0957, 0.9396, 0.9071], ["Y", 0.2252, 0.2273, 0.6954], ["Y", 0.3533, 0.2095, 0.8118], ["O", 0.1437, 0.6455, 0.6503], ["Y", 0.6102, 0.4694, 0.6916], ["Y", 0.1629, 0.988, 0.7496], ["O", 0.0052, 0.0192, 0.6032], ["Y", 0.922, 0.8571, 0.8772], ["O", 0.4522, 0.2408, 0.7116], ["O", 0.9681, 0.8342, 0.8335], ["O", 0.8724, 0.5755, 0.6951], ["O", 0.3499, 0.0545, 0.8391], ["Y", 0.9871, 0.1858, 0.6341], ["O", 0.0482, 0.5711, 0.9126], ["O", 0.684, 0.8401, 0.6004], ["Ga", 0.3298, 0.3638, 0.6281], ["O", 0.2151, 0.6922, 0.797], ["Y", 0.8572, 0.339, 0.9342], ["O", 0.8109, 0.6917, 0.907], ["Y", 0.4895, 0.8439, 0.9378], ["O", 0.8301, 0.1797, 0.9641], ["O", 0.3221, 0.168, 0.9648], ["O", 0.17, 0.1992, 0.7426], ["O", 0.4775, 0.4987, 0.6013], ["O", 0.3399, 0.6783, 0.967], ["Y", 0.7453, 0.7909, 0.7516], ["O", 0.1911, 0.2766, 0.8225], ["O", 0.65, 0.8295, 0.9634], ["O", 0.495, 0.4062, 0.6497], ["O", 0.8218, 0.1472, 0.6015], ["O", 0.6782, 0.3434, 0.9668], ["Y", 0.9918, 0.0343, 0.8154], ["O", 0.3694, 0.7805, 0.6878], ["Y", 0.1359, 0.2794, 0.8736], ["Y", 0.2094, 0.5385, 0.688], ["O", 0.3144, 0.6569, 0.6014], ["O", 0.1713, 0.3314, 0.9663], ["O", 0.9814, 0.3752, 0.6495], ["O", 0.1854, 0.1894, 0.6496], ["O", 0.7085, 0.356, 0.6627], ["Y", 0.2266, 0.5054, 0.8134], ["O", 0.1561, 0.9871, 0.7013], ["O", 0.1794, 0.8358, 0.9657], ["O", 0.3385, 0.186, 0.6037], ["O", 0.1894, 0.7896, 0.8668], ["O", 0.6557, 0.5463, 0.7381], ["Y", 0.0175, 0.7481, 0.9351], ["O", 0.3589, 0.0166, 0.6517], ["O", 0.0062, 0.5007, 0.9654], ["O", 0.0004, 0.9886, 0.9646], ["Ga", 0.6733, 0.9827, 0.6223], ["Y", 0.6297, 0.6625, 0.632], ["Y", 0.9449, 0.1608, 0.7389], ["O", 0.8378, 0.6564, 0.9654], ["Y", 0.3057, 0.0225, 0.8842], ["O", 0.141, 0.5934, 0.73], ["Y", 0.6642, 0.5289, 0.936], ["Y", 0.1927, 0.5095, 0.9395], ["O", 0.6849, 0.6965, 0.6778], ["Y", 0.1735, 0.8395, 0.8237], ["Y", 0.9096, 0.5593, 0.64]]}, "structure_after_r2scan": {"lattice_angstrom": [[9.228, 5.328, 0.0], [-9.228, 5.328, 0.0], [0.0, 0.0, 48.219]], "sites_fractional": [["Si", 0.999, 0.5012, 0.5676], ["Si", 0.1687, 0.833, 0.5691], ["Si", 0.9985, 0.0015, 0.5693], ["Si", 0.1642, 0.3334, 0.5673], ["Si", 0.3295, 0.6642, 0.5677], ["Si", 0.3344, 0.1711, 0.5693], ["Si", 0.4947, 0.4983, 0.5678], ["Si", 0.669, 0.833, 0.5668], ["Si", 0.5029, 0.0015, 0.5691], ["Si", 0.67, 0.3358, 0.5686], ["Si", 0.8281, 0.6622, 0.5709], ["Si", 0.8297, 0.1633, 0.5676], ["C", 0.1659, 0.6673, 0.5547], ["C", 0.3354, 0.0028, 0.5567], ["C", 0.1665, 0.1672, 0.5558], ["C", 0.3301, 0.4989, 0.5546], ["C", 0.4994, 0.833, 0.556], ["C", 0.5008, 0.3343, 0.5557], ["C", 0.6646, 0.6642, 0.5557], ["C", 0.834, 1.0, 0.5545], ["C", 0.6658, 0.1667, 0.5553], ["C", 0.8337, 0.5018, 0.5554], ["C", 0.9983, 0.8322, 0.5575], ["C", 0.9972, 0.3321, 0.5555], ["Si", 0.1663, 0.6669, 0.516], ["Si", 0.3341, 0.0009, 0.5167], ["Si", 0.1667, 0.1666, 0.5163], ["Si", 0.3326, 0.4997, 0.5158], ["Si", 0.4996, 0.8334, 0.5163], ["Si", 0.5, 0.3333, 0.5164], ["Si", 0.6666, 0.6658, 0.5163], ["Si", 0.8339, 0.0, 0.5158], ["Si", 0.6661, 0.1665, 0.5162], ["Si", 0.8334, 0.5008, 0.5163], ["Si", 0.9992, 0.8325, 0.5172], ["Si", 0.9993, 0.3329, 0.5161], ["C", 0.1667, 0.5, 0.5032], ["C", 0.3333, 0.8333, 0.5032], ["C", 0.1667, 1.0, 0.5032], ["C", 0.3333, 0.3333, 0.5032], ["C", 0.5, 0.6667, 0.5032], ["C", 0.5, 0.1667, 0.5032], ["C", 0.6667, 0.5, 0.5032], ["C", 0.8333, 0.8333, 0.5032], ["C", 0.6667, 1.0, 0.5032], ["C", 0.8333, 0.3333, 0.5032], ["C", 0.0, 0.6667, 0.5032], ["C", 0.0, 0.1667, 0.5032], ["Si", 0.1667, 0.5, 0.4639], ["Si", 0.3333, 0.8333, 0.4639], ["Si", 0.1667, 1.0, 0.4639], ["Si", 0.3333, 0.3333, 0.4639], ["Si", 0.5, 0.6667, 0.4639], ["Si", 0.5, 0.1667, 0.4639], ["Si", 0.6667, 0.5, 0.4639], ["Si", 0.8333, 0.8333, 0.4639], ["Si", 0.6667, 1.0, 0.4639], ["Si", 0.8333, 0.3333, 0.4639], ["Si", 0.0, 0.6667, 0.4639], ["Si", 0.0, 0.1667, 0.4639], ["C", 0.1667, 0.6667, 0.4508], ["C", 0.3333, 0.0, 0.4508], ["C", 0.1667, 0.1667, 0.4508], ["C", 0.3333, 0.5, 0.4508], ["C", 0.5, 0.8333, 0.4508], ["C", 0.5, 0.3333, 0.4508], ["C", 0.6667, 0.6667, 0.4508], ["C", 0.8333, 0.0, 0.4508], ["C", 0.6667, 0.1667, 0.4508], ["C", 0.8333, 0.5, 0.4508], ["C", 0.0, 0.8333, 0.4508], ["C", 0.0, 0.3333, 0.4508], ["Si", 0.1667, 0.6667, 0.4117], ["Si", 0.3333, 0.0, 0.4117], ["Si", 0.1667, 0.1667, 0.4117], ["Si", 0.3333, 0.5, 0.4117], ["Si", 0.5, 0.8333, 0.4117], ["Si", 0.5, 0.3333, 0.4117], ["Si", 0.6667, 0.6667, 0.4117], ["Si", 0.8333, 0.0, 0.4117], ["Si", 0.6667, 0.1667, 0.4117], ["Si", 0.8333, 0.5, 0.4117], ["Si", 0.0, 0.8333, 0.4117], ["Si", 0.0, 0.3333, 0.4117], ["C", 1.0, 0.5, 0.3987], ["C", 0.1667, 0.8333, 0.3987], ["C", 0.0, 0.0, 0.3987], ["C", 0.1667, 0.3333, 0.3987], ["C", 0.3333, 0.6667, 0.3987], ["C", 0.3333, 0.1667, 0.3987], ["C", 0.5, 0.5, 0.3987], ["C", 0.6667, 0.8333, 0.3987], ["C", 0.5, 1.0, 0.3987], ["C", 0.6667, 0.3333, 0.3987], ["C", 0.8333, 0.6667, 0.3987], ["C", 0.8333, 0.1667, 0.3987], ["Si", 1.0, 0.5, 0.3595], ["Si", 0.1667, 0.8333, 0.3595], ["Si", 0.0, 0.0, 0.3595], ["Si", 0.1667, 0.3333, 0.3595], ["Si", 0.3333, 0.6667, 0.3595], ["Si", 0.3333, 0.1667, 0.3595], ["Si", 0.5, 0.5, 0.3595], ["Si", 0.6667, 0.8333, 0.3595], ["Si", 0.5, 1.0, 0.3595], ["Si", 0.6667, 0.3333, 0.3595], ["Si", 0.8333, 0.6667, 0.3595], ["Si", 0.8333, 0.1667, 0.3595], ["C", 0.1667, 0.6667, 0.3464], ["C", 0.3333, 0.0, 0.3464], ["C", 0.1667, 0.1667, 0.3464], ["C", 0.3333, 0.5, 0.3464], ["C", 0.5, 0.8333, 0.3464], ["C", 0.5, 0.3333, 0.3464], ["C", 0.6667, 0.6667, 0.3464], ["C", 0.8333, 0.0, 0.3464], ["C", 0.6667, 0.1667, 0.3464], ["C", 0.8333, 0.5, 0.3464], ["C", 0.0, 0.8333, 0.3464], ["C", 0.0, 0.3333, 0.3464], ["H", 0.1667, 0.6667, 0.3242], ["H", 0.3333, 0.0, 0.3242], ["H", 0.1667, 0.1667, 0.3242], ["H", 0.3333, 0.5, 0.3242], ["H", 0.5, 0.8333, 0.3242], ["H", 0.5, 0.3333, 0.3242], ["H", 0.6667, 0.6667, 0.3242], ["H", 0.8333, 0.0, 0.3242], ["H", 0.6667, 0.1667, 0.3242], ["H", 0.8333, 0.5, 0.3242], ["H", 0.0, 0.8333, 0.3242], ["H", 0.0, 0.3333, 0.3242], ["Si", 0.0017, 0.4996, 0.0001], ["Si", 0.1699, 0.8338, 0.9997], ["Si", 0.9972, 0.9946, 0.9988], ["Si", 0.1666, 0.3311, 0.0007], ["Si", 0.335, 0.6687, 0.0014], ["Si", 0.3306, 0.166, 0.9999], ["Si", 0.4979, 0.499, 0.9985], ["Si", 0.6657, 0.8323, 0.9977], ["Si", 0.5017, 0.0005, 0.0016], ["Si", 0.669, 0.3346, 0.0011], ["Si", 0.8338, 0.6644, 0.0001], ["Si", 0.8325, 0.1666, 0.9982], ["C", 0.167, 0.6663, 0.0132], ["C", 0.3341, 0.0014, 0.013], ["C", 0.1643, 0.1635, 0.0128], ["C", 0.3334, 0.4997, 0.0129], ["C", 0.5018, 0.8338, 0.0134], ["C", 0.4991, 0.3329, 0.0124], ["C", 0.6664, 0.6659, 0.0118], ["C", 0.8325, 0.9992, 0.0113], ["C", 0.6684, 0.1675, 0.0133], ["C", 0.8357, 0.5, 0.0133], ["C", 0.0006, 0.8314, 0.0126], ["C", 0.9998, 0.3321, 0.0126], ["Si", 0.1663, 0.6664, 0.0522], ["Si", 0.3332, 0.0003, 0.0522], ["Si", 0.1659, 0.1656, 0.052], ["Si", 0.3336, 0.4999, 0.0521], ["Si", 0.5008, 0.8334, 0.0523], ["Si", 0.4995, 0.3332, 0.0519], ["Si", 0.6664, 0.6667, 0.0514], ["Si", 0.8329, 0.9997, 0.0512], ["Si", 0.6673, 0.1668, 0.0522], ["Si", 0.834, 0.5001, 0.0523], ["Si", 0.9999, 0.8329, 0.0519], ["Si", 0.9995, 0.3328, 0.0519], ["C", 0.1667, 0.5, 0.0652], ["C", 0.3333, 0.8333, 0.0652], ["C", 0.1667, 1.0, 0.0652], ["C", 0.3333, 0.3333, 0.0652], ["C", 0.5, 0.6667, 0.0652], ["C", 0.5, 0.1667, 0.0652], ["C", 0.6667, 0.5, 0.0652], ["C", 0.8333, 0.8333, 0.0652], ["C", 0.6667, 1.0, 0.0652], ["C", 0.8333, 0.3333, 0.0652], ["C", 0.0, 0.6667, 0.0652], ["C", 0.0, 0.1667, 0.0652], ["Si", 0.1667, 0.5, 0.1044], ["Si", 0.3333, 0.8333, 0.1044], ["Si", 0.1667, 1.0, 0.1044], ["Si", 0.3333, 0.3333, 0.1044], ["Si", 0.5, 0.6667, 0.1044], ["Si", 0.5, 0.1667, 0.1044], ["Si", 0.6667, 0.5, 0.1044], ["Si", 0.8333, 0.8333, 0.1044], ["Si", 0.6667, 1.0, 0.1044], ["Si", 0.8333, 0.3333, 0.1044], ["Si", 0.0, 0.6667, 0.1044], ["Si", 0.0, 0.1667, 0.1044], ["C", 0.1667, 0.6667, 0.1175], ["C", 0.3333, 0.0, 0.1175], ["C", 0.1667, 0.1667, 0.1175], ["C", 0.3333, 0.5, 0.1175], ["C", 0.5, 0.8333, 0.1175], ["C", 0.5, 0.3333, 0.1175], ["C", 0.6667, 0.6667, 0.1175], ["C", 0.8333, 0.0, 0.1175], ["C", 0.6667, 0.1667, 0.1175], ["C", 0.8333, 0.5, 0.1175], ["C", 0.0, 0.8333, 0.1175], ["C", 0.0, 0.3333, 0.1175], ["Si", 0.1667, 0.6667, 0.1567], ["Si", 0.3333, 0.0, 0.1567], ["Si", 0.1667, 0.1667, 0.1567], ["Si", 0.3333, 0.5, 0.1567], ["Si", 0.5, 0.8333, 0.1567], ["Si", 0.5, 0.3333, 0.1567], ["Si", 0.6667, 0.6667, 0.1567], ["Si", 0.8333, 0.0, 0.1567], ["Si", 0.6667, 0.1667, 0.1567], ["Si", 0.8333, 0.5, 0.1567], ["Si", 0.0, 0.8333, 0.1567], ["Si", 0.0, 0.3333, 0.1567], ["C", 1.0, 0.5, 0.1696], ["C", 0.1667, 0.8333, 0.1696], ["C", 0.0, 0.0, 0.1696], ["C", 0.1667, 0.3333, 0.1696], ["C", 0.3333, 0.6667, 0.1696], ["C", 0.3333, 0.1667, 0.1696], ["C", 0.5, 0.5, 0.1696], ["C", 0.6667, 0.8333, 0.1696], ["C", 0.5, 1.0, 0.1696], ["C", 0.6667, 0.3333, 0.1696], ["C", 0.8333, 0.6667, 0.1696], ["C", 0.8333, 0.1667, 0.1696], ["Si", 1.0, 0.5, 0.2089], ["Si", 0.1667, 0.8333, 0.2089], ["Si", 0.0, 0.0, 0.2089], ["Si", 0.1667, 0.3333, 0.2089], ["Si", 0.3333, 0.6667, 0.2089], ["Si", 0.3333, 0.1667, 0.2089], ["Si", 0.5, 0.5, 0.2089], ["Si", 0.6667, 0.8333, 0.2089], ["Si", 0.5, 1.0, 0.2089], ["Si", 0.6667, 0.3333, 0.2089], ["Si", 0.8333, 0.6667, 0.2089], ["Si", 0.8333, 0.1667, 0.2089], ["C", 0.1667, 0.6667, 0.2219], ["C", 0.3333, 0.0, 0.2219], ["C", 0.1667, 0.1667, 0.2219], ["C", 0.3333, 0.5, 0.2219], ["C", 0.5, 0.8333, 0.2219], ["C", 0.5, 0.3333, 0.2219], ["C", 0.6667, 0.6667, 0.2219], ["C", 0.8333, 0.0, 0.2219], ["C", 0.6667, 0.1667, 0.2219], ["C", 0.8333, 0.5, 0.2219], ["C", 0.0, 0.8333, 0.2219], ["C", 0.0, 0.3333, 0.2219], ["H", 0.1667, 0.6667, 0.2441], ["H", 0.3333, 0.0, 0.2441], ["H", 0.1667, 0.1667, 0.2441], ["H", 0.3333, 0.5, 0.2441], ["H", 0.5, 0.8333, 0.2441], ["H", 0.5, 0.3333, 0.2441], ["H", 0.6667, 0.6667, 0.2441], ["H", 0.8333, 0.0, 0.2441], ["H", 0.6667, 0.1667, 0.2441], ["H", 0.8333, 0.5, 0.2441], ["H", 0.0, 0.8333, 0.2441], ["H", 0.0, 0.3333, 0.2441], ["O", 0.448, 0.995, 0.9116], ["Y", 0.3464, 0.8127, 0.6348], ["O", 0.2818, 0.4823, 0.6476], ["Y", 0.4976, 0.1637, 0.942], ["O", 0.3571, 0.4502, 0.7066], ["O", 0.4654, 0.2585, 0.7736], ["O", 0.8072, 0.2919, 0.737], ["Y", 0.3575, 0.9695, 0.6964], ["O", 0.5169, 0.003, 0.6045], ["Y", 0.4143, 0.411, 0.7486], ["O", 0.68, 0.3387, 0.6021], ["O", 0.8664, 0.9895, 0.776], ["O", 0.0047, 0.5036, 0.6016], ["O", 0.9539, 0.7709, 0.7434], ["Y", 0.1399, 0.9696, 0.631], ["O", 0.3464, 0.6589, 0.9083], ["O", 0.8312, 0.9382, 0.7166], ["O", 0.0553, 0.2908, 0.914], ["Y", 0.9133, 0.544, 0.7367], ["Y", 0.8096, 0.2465, 0.6842], ["O", 0.4933, 0.4943, 0.9645], ["O", 0.1651, 0.0052, 0.795], ["O", 0.1879, 0.4961, 0.8573], ["Y", 0.5284, 0.2225, 0.633], ["O", 0.7747, 0.0632, 0.6559], ["O", 0.9526, 0.0549, 0.8598], ["Ga", 0.1965, 0.6305, 0.8846], ["O", 0.1612, 0.3395, 0.6024], ["O", 0.5438, 0.7735, 0.738], ["Y", 0.1408, 0.1519, 0.9385], ["O", 0.8072, 0.6458, 0.6049], ["O", 0.5974, 0.0636, 0.7033], ["O", 0.9676, 0.785, 0.6517], ["O", 0.0288, 0.2621, 0.6991], ["O", 0.5489, 0.8166, 0.6454], ["O", 0.351, 0.9465, 0.745], ["Y", 0.604, 0.8539, 0.6922], ["Y", 0.9185, 0.7984, 0.6935], ["Y", 0.3277, 0.7155, 0.7538], ["O", 0.1859, 0.8383, 0.6029], ["O", 0.5055, 0.0037, 0.9675], ["Y", 0.5612, 0.1745, 0.7427], ["O", 0.6696, 0.3371, 0.9158], ["Ga", 0.1538, 0.506, 0.6237], ["O", 0.3624, 0.5342, 0.7783], ["O", 0.2741, 0.2087, 0.8946], ["O", 0.0945, 0.9268, 0.9066], ["Y", 0.2202, 0.2206, 0.6954], ["Y", 0.3435, 0.2006, 0.8114], ["O", 0.1432, 0.641, 0.65], ["Y", 0.6061, 0.4606, 0.6912], ["Y", 0.1571, 0.979, 0.7497], ["O", 0.0027, 0.0164, 0.6033], ["Y", 0.9188, 0.8461, 0.8781], ["O", 0.4481, 0.2346, 0.7124], ["O", 0.967, 0.8236, 0.834], ["O", 0.868, 0.5666, 0.6955], ["O", 0.3426, 0.0491, 0.8388], ["Y", 0.9846, 0.1839, 0.6336], ["O", 0.0514, 0.5679, 0.9122], ["O", 0.6816, 0.8377, 0.6008], ["Ga", 0.3259, 0.3551, 0.6277], ["O", 0.2061, 0.6786, 0.7962], ["Y", 0.8574, 0.3363, 0.9345], ["O", 0.8048, 0.6874, 0.9079], ["Y", 0.4916, 0.8386, 0.9387], ["O", 0.8294, 0.1788, 0.9643], ["O", 0.324, 0.1667, 0.965], ["O", 0.1649, 0.191, 0.743], ["O", 0.4763, 0.4951, 0.6018], ["O", 0.3376, 0.6754, 0.9672], ["Y", 0.7405, 0.7822, 0.7516], ["O", 0.177, 0.2633, 0.8214], ["O", 0.6511, 0.8284, 0.964], ["O", 0.4863, 0.3936, 0.6505], ["O", 0.8191, 0.1455, 0.6017], ["O", 0.6759, 0.3417, 0.9669], ["Y", 0.9844, 0.0216, 0.8159], ["O", 0.3627, 0.771, 0.6896], ["Y", 0.13, 0.2677, 0.8741], ["Y", 0.2006, 0.5287, 0.6873], ["O", 0.3159, 0.6549, 0.6016], ["O", 0.17, 0.328, 0.9665], ["O", 0.9792, 0.3715, 0.6509], ["O", 0.178, 0.1809, 0.65], ["O", 0.703, 0.3477, 0.6631], ["Y", 0.2217, 0.4953, 0.8133], ["O", 0.1515, 0.9801, 0.7022], ["O", 0.1785, 0.8347, 0.9661], ["O", 0.3355, 0.1833, 0.604], ["O", 0.199, 0.7818, 0.8657], ["O", 0.6525, 0.5376, 0.7382], ["Y", 0.0168, 0.7416, 0.9364], ["O", 0.3536, 0.0109, 0.6522], ["O", 0.0069, 0.5001, 0.9654], ["O", 0.0007, 0.9856, 0.9649], ["Ga", 0.6702, 0.9799, 0.6221], ["Y", 0.6276, 0.6598, 0.6315], ["Y", 0.9397, 0.1508, 0.7391], ["O", 0.8356, 0.6532, 0.9658], ["Y", 0.3044, 0.0135, 0.8841], ["O", 0.1317, 0.5793, 0.7302], ["Y", 0.6608, 0.5223, 0.9371], ["Y", 0.1935, 0.5055, 0.94], ["O", 0.6811, 0.689, 0.6777], ["Y", 0.1707, 0.8305, 0.8236], ["Y", 0.9058, 0.5509, 0.6392]]}, "definitions": "The barrier for holes is the channel's valence edge less the insulator's, and that for electrons is the insulator's conduction edge less the channel's. By our own rule, the glass's valence edge passes over one filled level for every 20 anions, which in oxides usually puts it 0.2 to 0.7 eV under the highest, and with nitrogen can put it further. Its conduction edge passes over up to as many empty levels that are spread over fewer than ten atoms.", "run_times": ["r²SCAN and HSE06 on the channel's crystal (8 atoms): 8 s on 16 vCPUs (Intel Xeon).", "melt, quench and vibrations of the glass with PET-MAD, 6 runs (100 atoms): 735 to 2,559 s each on 4 vCPUs (AMD EPYC, Intel Xeon).", "r²SCAN relaxation of the glass in the DFT code, 6 runs (100 atoms): 115 to 402 s each on 16 vCPUs (AMD EPYC, Intel Xeon).", "levels of the glass in the DFT code, once with HSE06 and twice with dielectric-dependent PBE0, 6 runs (100 atoms): 218 to 368 s each on 16 vCPUs (AMD EPYC).", "melt and quench of the insulator on the channel with PET-MAD, 10 runs (275 atoms): 762 to 2,189 s each on 16 vCPUs (AMD EPYC, Intel Xeon).", "r²SCAN relaxation of the stack in the DFT code, 10 runs (371 atoms): 197 to 675 s each on 16 vCPUs (AMD EPYC, Intel Xeon)."]}